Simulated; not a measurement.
{"step": "CH3CH2OH* → CH2CH2OH* + H*", "covered_by": "C6H6*, 3 in the cell, or 1.7 a nm²", "abbreviations": {"C6H6": "benzene, C6H6"}, "face": "Mo(110)", "about": "Part of a network of reactions for the thermal atomic layer deposition of Mo on itself. The slab was cut from the crystal at rev-vdW-DF2's lattice (a = 3.149 Å), and is 6.7 Å thick, with its lowest 50% of atoms held. In rev-vdW-DF2's tests of this slab with Cl, CO and an adatom, a finer k-mesh than the energies' moved an energy of adsorption by up to 0.03 eV (1.5%), a wider cell (where the site was the same) by 0.02 eV (0.8%), and more held layers by 0.02 eV (0.9%), where the percentages are of those energies' mean size. ", "method": "Plane-wave PAW DFT in our DFT code. rev-vdW-DF2 made the structures and vibrations, from starts that learned potentials proposed, and r²SCAN+rVV10, optB88-vdW and RPBE are single points on those structures. optB88-vdW is close kin to rev-vdW-DF2, so their agreement shows little. RPBE has no dispersion, so it binds large fragments too weakly, to the slab and to each other. A star marks what is adsorbed. Energies are electronic, with no zero-point energy unless they say so. PET-MAD ran with D3 dispersion. The slab is Mo100, with its lowest 50 atoms held, in a cell of 1.75 nm² by 25 Å, with a dipole correction. Its k-mesh is 2×2 shifted for structures and 3×3 for energies, which are extrapolated from a Gaussian smearing of 0.2 eV. Each energy had a search for lower electronic states. rev-vdW-DF2's also tested for a magnet, and the other methods have spin only where it found one. In a bond or a structure the slab's atoms are marked (s) and the layer's (l), and z is from the slab's highest atom under the layer alone. Atoms count as bonded within 1.22 times the sum of their covalent radii plus 0.1 Å, and hollows of different stacking aren't told apart. Wavenumbers are with the slab held still, so by the reduced mass the stretch of a bond to one of its atoms is too low, by up to about half where that atom is much the lighter. The layer is held still too, so the stretch of a heavy atom's bond to one of its light atoms can be several times too low. The layer's copies are spectators, and whatever the equation names is added to them. Every structure has that same count, which stay whole on the slab but are arranged anew, and its energy is taken against the layer alone, as its own search arranged it, which needn't be the lowest way. What is added can squeeze the spectators into the rest of a small cell, which can cost more than on a wide face at this coverage. Only a metal atom that is added, bare or in a complex, may bond to spectators, and not if one of its ligands is their like. Any other bond to one counts as another species, and so as another step. Whether such a layer would form, or last at a process's temperature, isn't tested here. Each reactant and product is at its lowest found, in a cell of its own with the whole layer.", "the_layer_alone_in_rev-vdW-DF2": {"copies_by_their_bonds": {"C to 1 Mo (×3); C to 2 Mo (×2); C to 3 Mo": 3}}, "search": "The learned potential PET-MAD began 18 scans and 40 guesses with the bonds half made, tried tops in 112 further arrangements of the spectators, and refined the lowest. DFT tried 3 of its lowest paths, and a lower one may exist. Moves between sites, of the spectators too, are taken to be faster than the step.", "known_errors": ["Against 15 barriers of small molecules on Ru, Rh, Ir and NiAl, derived from measurements (three are those of functionals that match molecular beams, one of them RPBE), the mean absolute error was 0.41 eV (46% of the mean size) in rev-vdW-DF2, 0.50 (55%) in r²SCAN+rVV10, 0.35 (39%) in optB88-vdW and 0.16 (18%) in RPBE. On average rev-vdW-DF2 put the 7 from the gas 0.56 eV (77%) too low, the 5 splittings on the surface 0.29 eV (31%) too low and the 3 recombinations 0.28 eV (22%) too high. In rev-vdW-DF2, 29 differences between them of over 0.2 eV (0.87 on average) were 58% off, and 86% had the right sign. So rev-vdW-DF2 missed our pass mark (0.2 eV and 25%, with differences under 50% off and 85% right in sign). RPBE met it. Trends between faces are barely tested. No measured case had a halogen, a precursor or a large ligand, or was on Mo or a silicide.", "That check is of clean faces. Among spectators only two values were checked, water's binding among O on Ru and CO's barrier to burning among O on Rh (with 0.44 of a layer, against the measured 0.5), and the mean absolute error was 0.18 eV (20% of the mean size) in rev-vdW-DF2, 0.33 (37%) in r²SCAN+rVV10, 0.18 (21%) in optB88-vdW and 0.27 (30%) in RPBE. These are too few for a pass.", "A lower arrangement may exist. A fragment that is no step's reactant has seldom had such a start.", "Of 161 random states and tops on covered faces, a search twice as long from another seed found one lower by over 0.1 eV for 29 (18%), by 1.12 eV at most, and only a higher one for 25. It found one for 1 of the 2 that had none.", "In 14 random cases with no spin in the narrower cells, VASP's r²SCAN+rVV10 gave the saddles' heights over their two ends within 0.008 eV of this program's on average (1.0% of their mean size), and 0.04 eV at worst."], "outcome": "The top is a saddle that was converged on DFT's forces, with a negative curvature along its mode. DFT relaxations from its two sides gave the structures before and after it. Those could stop at 0.05 eV/Å, so either may be a shelf and no true minimum.", "top_above_the_reactants_eV": {"covered": {"rev-vdW-DF2": 0.68, "r²SCAN+rVV10": 0.71, "optB88-vdW": 0.75, "RPBE": 0.83, "range": "0.15 eV, 20% of their mean size (0.07 eV without RPBE)"}, "clean": {"rev-vdW-DF2": 0.63, "r²SCAN+rVV10": 0.64, "optB88-vdW": 0.71, "RPBE": 0.92}}, "top_above_the_free_molecule_eV": {"covered": {"rev-vdW-DF2": -0.07, "r²SCAN+rVV10": -0.16, "optB88-vdW": -0.05, "RPBE": 1.05, "range": "1.21 eV, 364% of their mean size (0.11 eV without RPBE)", "signs": "differ, but only by RPBE's"}, "clean": {"rev-vdW-DF2": -0.29, "r²SCAN+rVV10": -0.44, "optB88-vdW": -0.25, "RPBE": 0.78}}, "top_above_the_products_eV": {"covered": {"rev-vdW-DF2": 1.2, "r²SCAN+rVV10": 1.3, "optB88-vdW": 1.21, "RPBE": 1.02, "range": "0.28 eV, 24% of their mean size (0.10 eV without RPBE)"}, "clean": {"rev-vdW-DF2": 1.19, "r²SCAN+rVV10": 1.3, "optB88-vdW": 1.19, "RPBE": 1.1}}, "reaction_energy_eV": {"covered": {"rev-vdW-DF2": -0.52, "r²SCAN+rVV10": -0.59, "optB88-vdW": -0.46, "RPBE": -0.18, "range": "0.41 eV, 94% of their mean size (0.13 eV without RPBE)", "signs": "agree"}, "clean": {"rev-vdW-DF2": -0.55, "r²SCAN+rVV10": -0.67, "optB88-vdW": -0.47, "RPBE": -0.18}}, "rise_of_the_top_from_the_clean_face_eV": {"rev-vdW-DF2": 0.22, "r²SCAN+rVV10": 0.28, "optB88-vdW": 0.2, "RPBE": 0.27, "range": "0.08 eV, 33% of their mean size (0.08 eV without RPBE)", "signs": "agree"}, "rates": {"about": "By transition-state theory, at kT/h over the highest in free energy of the top and the two sides, with no tunnelling, diffusion or count of equivalent paths. Where two fragments meet, a constant is per site, and is to be multiplied by both coverages. The adsorbate's atoms vibrate harmonically on a rigid slab, with imaginary modes and those under 50 cm⁻¹ raised to that, which understates the entropy of what is loosely bound. They leave out the layer's own vibrations and the entropy of its arrangements.", "°C": [200, 300, 400], "forward": {"rev-vdW-DF2_zero_point_change_to_the_top_eV": -0.16, "rev-vdW-DF2_prefactor_over_the_top_at_300_°C_per_s": "1.0e+12", "log10_rate_constant_per_s": {"rev-vdW-DF2": [6.5, 7.5, 8.2], "r²SCAN+rVV10": [6.2, 7.2, 8.0], "optB88-vdW": [5.6, 6.8, 7.6], "RPBE": [4.8, 6.1, 7.0], "range": [1.7, 1.4, 1.2], "range_without_RPBE": [0.9, 0.7, 0.6]}}, "backward": {"rev-vdW-DF2_zero_point_change_to_the_top_eV": 0.01, "rev-vdW-DF2_prefactor_over_the_top_at_300_°C_per_s": "1.2e+13", "log10_rate_constant_per_s": {"rev-vdW-DF2": [0.2, 2.5, 4.1], "r²SCAN+rVV10": [-0.9, 1.6, 3.3], "optB88-vdW": [0.0, 2.4, 4.0], "RPBE": [2.1, 4.1, 5.5], "range": [3.0, 2.5, 2.2], "range_without_RPBE": [1.1, 0.9, 0.8]}}, "from_the_gas": {"about": "Of an ideal gas that is trapped at every collision, and then either leaves or takes this step, on 15 sites a nm². It assumes a free way to where the path begins, which may be a ready hole in the layer, so the real chance may be orders of magnitude lower.", "collisions_per_site_and_s_at_10_Pa": [12000.0, 11000.0, 10000.0], "log10_chance_per_collision_if_the_way_in_is_free": {"rev-vdW-DF2": [-2.7, -3.0, -3.1], "r²SCAN+rVV10": [-1.8, -2.2, -2.4], "optB88-vdW": [-2.9, -3.2, -3.3], "RPBE": [-14.7, -12.9, -11.5], "range": [12.9, 10.7, 9.1], "range_without_RPBE": [1.1, 1.0, 0.9]}}}, "in_rev-vdW-DF2": {"apart": {"CH3CH2OH*": "O to 2 Mo", "CH2CH2OH*": "C to 2 Mo; H to 1 Mo; O to 1 Mo", "H*": "H to 3 Mo"}, "along_the_path": {"before": {"eV_against_the_top_on_the_structures_mesh": -0.65, "parting_C1–H2_Å": 1.1, "bonded": "O to 1 Mo"}, "top": {"eV_against_the_top_on_the_structures_mesh": 0.0, "parting_C1–H2_Å": 1.47, "bonded": "C to 1 Mo; H to 1 Mo; O to 1 Mo"}, "after": {"eV_against_the_top_on_the_structures_mesh": -1.01, "parting_C1–H2_Å": 2.91, "bonded": "C to 2 Mo; H to 3 Mo; H to 1 Mo; O to 1 Mo"}}, "at_the_top": {"bonds_to_the_slab_Å": {"C1–Mo(s)": [2.45], "H2–Mo(s)": [1.84], "O8–Mo(s)": [2.33]}, "own_bonds_Å": {"C1–H3": 1.1, "C1–H4": 1.1, "C1–C5": 1.51, "C5–H6": 1.1, "C5–H7": 1.1, "C5–O8": 1.45, "O8–H9": 0.99}, "bader_charge_e": -0.45, "bader_charges_e": {"C1": -0.22, "H2": -0.15, "H3": 0.01, "H4": 0.01, "C5": 0.45, "H6": 0.01, "H7": 0.01, "O8": -1.1, "H9": 0.53}, "work_function_eV": {"the_layer_alone": 3.73, "with_it": 3.5}, "wavenumbers_cm-1": "1079i 95 121 134 197 247 292 403 506 641 701 851 904 1003 1032 1084 1195 1281 1334 1378 1431 1608 2895 2925 2943 2976 3322", "to_the_nearest_spectators_Å": ["O8–H(l) 2.21", "H3–H(l) 2.26", "H2–H(l) 2.82"], "structure_Å": "C1 0.00 0.00 2.37; H2 0.00 0.99 1.27; H3 -0.25 -1.07 2.44; H4 -0.77 0.55 2.93; C5 1.37 0.27 2.94; H6 1.65 1.34 2.82; H7 1.45 0.01 4.01; O8 2.40 -0.46 2.23; H9 2.15 -1.42 2.18; Mo(s) -0.10 -0.28 -0.06; Mo(s) 2.64 -0.31 -0.08; H(l) 4.58 -0.28 2.57; H(l) -2.27 -2.08 2.59; H(l) -0.79 3.41 2.49"}}, "notes": ["Some of the clean face's values are from a cell of another width.", "In RPBE the reactant lies above the free molecule at this structure, so barriers and rates from that state mean little there."], "doubts": ["The barrier to getting through the layer from the gas has no estimate here, and may be what limits this step."], "run_times": ["a search for a fragment's layers with the learned potential PET-MAD (172 atoms): 2,164 s on 16 vCPUs (Intel Xeon).", "anneals by molecular dynamics, and relaxations with a learned potential, and not DFT (136 atoms): 90 s on one shared H100.", "relaxations with a learned potential, and not DFT (136 atoms): 2 s on one shared H100.", "rev-vdW-DF2 relaxation of a slab in our DFT code, 4 runs (136 atoms): 226 to 452 s each on 16 vCPUs (AMD EPYC).", "rev-vdW-DF2 single point on a slab in our DFT code, with a search for lower electronic states, 3 runs (136 to 145 atoms): 68 to 576 s each on 16 vCPUs (AMD EPYC).", "a search for a fragment's poses with the learned potential PET-MAD (109 atoms): 485 s on 16 vCPUs (AMD EPYC).", "a search for a step's saddles with the learned potential PET-MAD, 2 runs (109 to 145 atoms): 1,226 to 2,650 s each on 16 vCPUs (AMD EPYC, Intel Xeon).", "a search for a fragment's poses among spectators with the learned potential PET-MAD (145 atoms): 620 s on 16 vCPUs (AMD EPYC).", "rev-vdW-DF2 search for a saddle and its ends in our DFT code, with the learned potential PET-MAD choosing the steps (145 atoms): 4,422 s on 16 vCPUs (Intel Xeon).", "r²SCAN+rVV10 single point on a slab in our DFT code, with a search for lower electronic states, 2 runs (136 to 145 atoms): 278 to 297 s each on 16 vCPUs (AMD EPYC).", "optB88-vdW single point on a slab in our DFT code, with a search for lower electronic states, 2 runs (136 to 145 atoms): 112 to 346 s each on 16 vCPUs (AMD EPYC, Intel Xeon).", "RPBE single point on a slab in our DFT code, with a search for lower electronic states, 2 runs (136 to 145 atoms): 104 to 134 s each on 16 vCPUs (AMD EPYC, Intel Xeon).", "rev-vdW-DF2 force constants of an adsorbate by finite differences in our DFT code, 2 runs (145 atoms): 1,118 to 1,344 s each on 16 vCPUs (AMD EPYC, Intel Xeon)."]}